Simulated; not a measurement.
{"material": "amorphous Ge₀.₅Ti₀.₅O₁.₄₅N₀.₃₆ on Si", "family": "amorphous insulators on silicon, germanium and other cubic channels", "design": {"channel": "Si", "host": "Ti", "guest": "Ge", "share": 0.5, "nitrogen": 0.2}, "what": "one periodic stack of amorphous Ge₀.₅Ti₀.₅O₁.₄₅N₀.₃₆ and Si(001), with two interfaces", "formula": "Ti22Ge22N18O77Si88", "method": "A stack is periodic, with two abrupt interfaces on Si(001), and has no native oxide, interlayer, hydrogen or fixed charge. The insulator has just enough extra anions to take the electrons of the faces' cut bonds. The insulator was melted and quenched between the faces by the learned potential PET-MAD, with every mass set to 25 u, under restraints that keep the channel whole, its back bonds free of anions, the anions apart and the film unpolarised. Then r²SCAN relaxed it for up to about eight steps at one k-point, with the channel's inner planes held, and lined up the two sides by the potentials at their atoms. The insulator's edges are medians over 6 cells of the glass alone, which PET-MAD quenched and r²SCAN relaxed. They are from PBE0 with 1/ε∞ of exact exchange, in one snapshot of PET-MAD's zero-point and 300 K vibrations. The channel's edges are HSE06's at r²SCAN's lattice, with the valence edge raised as spin–orbit coupling raises r²SCAN's. The code is our DFT code, but for the channel's lattice and spin–orbit shift and the glass's ε∞, which are VASP's.", "check_against_measurements": {"summary": "This method failed its check, against internal photoemission from one group on 12 channels and photoemission from seven groups on silicon. Between channels, a change in the insulator's conduction edge over the channel's valence edge was 0.68 eV off (root mean square), where 0.5 was allowed and predicting no change gives 0.70. A change of insulator was 0.69 eV off for electrons, against 0.64, and 0.87 for holes, against 0.92. Without silica, both were about twice as far off as predicting no change. Against internal photoemission, the conduction edges of insulators other than silica lay 0.5 eV too low on silicon, on average, and 0.5 eV too high on germanium. Barriers for holes were 0.7 eV too high on average, and Al₂O₃'s and HfO₂'s on silicon 0.9 to 2.3 eV too high. Nine of the alloy channels weren't compared, SiGe among them. The channel's gap, which the barrier for electrons subtracts, is unchecked, as are the density, the permittivity and the bonds.", "properties": {}}, "caveats": ["The potential feels no long-range field, and it sets where the ions near the interface end up, and so the interface's dipole. Melting eight pairs again in r²SCAN moved their mean barriers by up to 0.7 eV, and the standard errors leave that out.", "A stack has a gap if r²SCAN gives it over 0.3 eV at its one k-point. The others are averaged in, and the mean is unsound if they are the majority.", "By our own rule, a cell is partly crystallised if its cations' strongest Bragg peak is over half a perfect crystal's. Glassy ones have 0.15 to 0.4 of it, and some lie between.", "The hybrid's gaps of these glasses can miss those of real films by about 2 eV either way. Silica's is 9.9 eV against a measured 8.9 (Afanas'ev and Stesmans, 2000)."], "against_photoemission": "This very pair wasn't compared. In the check's TiO₂ on Si, the barrier for holes is 1.13 eV above one group's measured value. Nitrogen moves the valence edge, and this design may miss by another amount.", "this_stack": {"electron_barrier_ev": 1.645, "hole_barrier_ev": 1.949, "r2scan_gap_at_one_k_point_ev": 0.411}, "mean_of_all_stacks": {"electron_barrier_ev": null, "hole_barrier_ev": null, "percent_with_a_gap": 30.0}, "partly_crystallised": false, "strongest_bragg_peak_of_the_cations": 0.255, "mean_atom_of_the_channel_faces": {"bonds_to_insulator_anions": 2.062, "bonds_to_insulator_cations": 0.062, "bonds_along_the_face": 0.0, "share_with_under_four_bonds": 0.0}, "largest_force_left_ev_angstrom": 0.075, "quench_ps": 15.0, "structure_from_learned_potential": {"lattice_angstrom": [[10.88, 0.0, 0.0], [0.0, 10.88, 0.0], [0.0, 0.0, 32.47]], "sites_fractional": [["Si", 0.0237, 0.0283, 0.4172], ["Si", 0.2233, 0.2374, 0.4148], ["Si", 0.9886, 0.4761, 0.425], ["Si", 0.265, 0.7743, 0.4199], ["Si", 0.4845, 0.9832, 0.4166], ["Si", 0.7766, 0.2781, 0.4237], ["Si", 0.5203, 0.5243, 0.4228], ["Si", 0.7284, 0.7322, 0.42], ["Si", 0.113, 0.3758, 0.3743], ["Si", 0.3763, 0.1292, 0.3768], ["Si", 0.1227, 0.8763, 0.3769], ["Si", 0.3729, 0.625, 0.3795], ["Si", 0.6285, 0.3793, 0.3803], ["Si", 0.873, 0.1322, 0.378], ["Si", 0.6236, 0.8713, 0.3756], ["Si", 0.8753, 0.6179, 0.3805], ["Si", 0.9959, 0.248, 0.3334], ["Si", 0.2514, 0.0005, 0.3352], ["Si", 0.9964, 0.7469, 0.3371], ["Si", 0.2487, 0.5, 0.3365], ["Si", 0.5034, 0.2546, 0.3366], ["Si", 0.7508, 0.0011, 0.3363], ["Si", 0.4968, 0.7464, 0.335], ["Si", 0.7502, 0.501, 0.3361], ["Si", 0.125, 0.125, 0.2932], ["Si", 0.375, 0.375, 0.2932], ["Si", 0.125, 0.625, 0.2932], ["Si", 0.375, 0.875, 0.2932], ["Si", 0.625, 0.125, 0.2932], ["Si", 0.875, 0.375, 0.2932], ["Si", 0.625, 0.625, 0.2932], ["Si", 0.875, 0.875, 0.2932], ["Si", 0.0, 0.0, 0.2513], ["Si", 0.25, 0.25, 0.2513], ["Si", 0.0, 0.5, 0.2513], ["Si", 0.25, 0.75, 0.2513], ["Si", 0.5, 0.0, 0.2513], ["Si", 0.75, 0.25, 0.2513], ["Si", 0.5, 0.5, 0.2513], ["Si", 0.75, 0.75, 0.2513], ["Si", 0.125, 0.375, 0.2094], ["Si", 0.375, 0.125, 0.2094], ["Si", 0.125, 0.875, 0.2094], ["Si", 0.375, 0.625, 0.2094], ["Si", 0.625, 0.375, 0.2094], ["Si", 0.875, 0.125, 0.2094], ["Si", 0.625, 0.875, 0.2094], ["Si", 0.875, 0.625, 0.2094], ["Si", 0.0, 0.25, 0.1675], ["Si", 0.25, 0.0, 0.1675], ["Si", 0.0, 0.75, 0.1675], ["Si", 0.25, 0.5, 0.1675], ["Si", 0.5, 0.25, 0.1675], ["Si", 0.75, 0.0, 0.1675], ["Si", 0.5, 0.75, 0.1675], ["Si", 0.75, 0.5, 0.1675], ["Si", 0.125, 0.125, 0.1256], ["Si", 0.375, 0.375, 0.1256], ["Si", 0.125, 0.625, 0.1256], ["Si", 0.375, 0.875, 0.1256], ["Si", 0.625, 0.125, 0.1256], ["Si", 0.875, 0.375, 0.1256], ["Si", 0.625, 0.625, 0.1256], ["Si", 0.875, 0.875, 0.1256], ["Si", 0.0048, 0.9996, 0.0826], ["Si", 0.2454, 0.2514, 0.0826], ["Si", 0.9994, 0.498, 0.0804], ["Si", 0.2463, 0.7518, 0.0849], ["Si", 0.5054, 0.0006, 0.0848], ["Si", 0.7444, 0.255, 0.0823], ["Si", 0.5025, 0.4951, 0.0845], ["Si", 0.7504, 0.7508, 0.0842], ["Si", 0.1268, 0.3742, 0.0358], ["Si", 0.3776, 0.1234, 0.0451], ["Si", 0.1359, 0.8765, 0.0391], ["Si", 0.3784, 0.6279, 0.0491], ["Si", 0.6233, 0.3838, 0.0371], ["Si", 0.8692, 0.1229, 0.044], ["Si", 0.635, 0.8833, 0.0422], ["Si", 0.8635, 0.6223, 0.0403], ["Si", 0.9745, 0.2545, 0.0003], ["Si", 0.3041, 0.9664, 0.9998], ["Si", 0.9861, 0.7603, 0.0042], ["Si", 0.2477, 0.4376, 0.9762], ["Si", 0.4743, 0.2673, 0.0014], ["Si", 0.7854, 0.9775, 0.9966], ["Si", 0.4994, 0.7525, 0.0095], ["Si", 0.701, 0.5505, 0.9931], ["O", 0.3059, 0.3846, 0.5356], ["Ti", 0.1446, 0.1698, 0.6294], ["O", 0.1355, 0.2529, 0.862], ["O", 0.4982, 0.7896, 0.5006], ["O", 0.4344, 0.0458, 0.6579], ["O", 0.9474, 0.5736, 0.6971], ["Ti", 0.6065, 0.8263, 0.7146], ["Ge", 0.901, 0.3416, 0.7639], ["O", 0.341, 0.4835, 0.622], ["Ge", 0.4568, 0.4886, 0.838], ["N", 0.1941, 0.3042, 0.6725], ["N", 0.2977, 0.4616, 0.8552], ["O", 0.5867, 0.8992, 0.596], ["O", 0.1666, 0.6035, 0.5441], ["O", 0.0001, 0.168, 0.9618], ["O", 0.4605, 0.5984, 0.7989], ["O", 0.6966, 0.762, 0.9014], ["N", 0.6152, 0.2545, 0.6589], ["O", 0.2891, 0.0471, 0.9586], ["O", 0.9725, 0.3984, 0.5353], ["O", 0.3156, 0.9637, 0.5249], ["O", 0.3768, 0.833, 0.8311], ["O", 0.915, 0.348, 0.652], ["Ge", 0.8826, 0.5636, 0.8185], ["O", 0.7977, 0.2585, 0.7334], ["O", 0.7294, 0.7129, 0.7215], ["Ti", 0.3725, 0.7337, 0.7867], ["N", 0.0777, 0.004, 0.6149], ["Ti", 0.4555, 0.8972, 0.6315], ["Ti", 0.5282, 0.6294, 0.5094], ["O", 0.1876, 0.5454, 0.6949], ["O", 0.7809, 0.7982, 0.461], ["O", 0.9909, 0.738, 0.5066], ["O", 0.7821, 0.5302, 0.8595], ["O", 0.8226, 0.9242, 0.5438], ["O", 0.5154, 0.1807, 0.9637], ["O", 0.0896, 0.4738, 0.6201], ["Ge", 0.8077, 0.0592, 0.6677], ["O", 0.4898, 0.18, 0.7333], ["N", 0.5301, 0.997, 0.9021], ["Ti", 0.4622, 0.9684, 0.8475], ["Ge", 0.1717, 0.2184, 0.7251], ["N", 0.7377, 0.5175, 0.9408], ["Ge", 0.3823, 0.3597, 0.489], ["O", 0.5931, 0.6564, 0.9841], ["O", 0.7975, 0.0486, 0.6081], ["O", 0.5066, 0.7895, 0.6712], ["Ti", 0.9684, 0.4031, 0.5909], ["O", 0.2725, 0.3205, 0.4521], ["Ge", 0.2552, 0.3315, 0.8875], ["O", 0.0693, 0.9847, 0.5389], ["O", 0.2925, 0.7566, 0.7357], ["Ti", 0.1503, 0.7101, 0.717], ["O", 0.2636, 0.1324, 0.5925], ["Ti", 0.221, 0.9812, 0.5721], ["N", 0.092, 0.5462, 0.4525], ["Ge", 0.7074, 0.4974, 0.5695], ["N", 0.7052, 0.4636, 0.6881], ["Ti", 0.5334, 0.2108, 0.7877], ["N", 0.2387, 0.7449, 0.4718], ["Ge", 0.1207, 0.6443, 0.4936], ["O", 0.1076, 0.0906, 0.6873], ["O", 0.2124, 0.6569, 0.8025], ["O", 0.8802, 0.3664, 0.9831], ["Ti", 0.9802, 0.8485, 0.797], ["O", 0.0426, 0.997, 0.9073], ["O", 0.0367, 0.7851, 0.7499], ["O", 0.46, 0.2229, 0.4949], ["O", 0.0207, 0.2248, 0.5951], ["N", 0.024, 0.4737, 0.8278], ["Ge", 0.7962, 0.5682, 0.7194], ["O", 0.314, 0.8723, 0.6043], ["Ti", 0.8506, 0.312, 0.5061], ["Ge", 0.0524, 0.9451, 0.6655], ["O", 0.2291, 0.8112, 0.917], ["N", 0.8287, 0.4948, 0.7702], ["O", 0.6216, 0.6337, 0.4365], ["Ti", 0.5633, 0.4269, 0.6582], ["O", 0.6319, 0.9276, 0.834], ["O", 0.5128, 0.8221, 0.7572], ["Ge", 0.5979, 0.1455, 0.4902], ["O", 0.3074, 0.0296, 0.8766], ["O", 0.6742, 0.6181, 0.5355], ["Ti", 0.4132, 0.1043, 0.9233], ["N", 0.7706, 0.0193, 0.9467], ["Ge", 0.5434, 0.1281, 0.6863], ["O", 0.0304, 0.3436, 0.7298], ["Ge", 0.6818, 0.6054, 0.8942], ["O", 0.967, 0.9676, 0.4583], ["Ti", 0.7739, 0.3015, 0.6809], ["O", 0.5914, 0.4795, 0.6056], ["O", 0.3818, 0.3787, 0.9857], ["O", 0.8968, 0.9248, 0.678], ["Ti", 0.2902, 0.5174, 0.5681], ["O", 0.8442, 0.5161, 0.5958], ["O", 0.5591, 0.0218, 0.4577], ["Ge", 0.355, 0.8561, 0.4888], ["O", 0.8995, 0.7207, 0.8204], ["Ge", 0.2927, 0.4399, 0.6709], ["O", 0.8859, 0.8658, 0.9943], ["O", 0.1005, 0.8983, 0.8316], ["O", 0.3881, 0.2518, 0.8962], ["Ge", 0.8444, 0.3961, 0.9313], ["N", 0.4717, 0.4905, 0.4717], ["O", 0.1286, 0.1291, 0.4305], ["O", 0.4442, 0.1001, 0.8133], ["Ge", 0.1647, 0.6754, 0.9327], ["O", 0.6553, 0.9982, 0.6925], ["N", 0.7257, 0.2194, 0.4684], ["Ti", 0.1724, 0.9336, 0.8816], ["O", 0.4343, 0.4382, 0.6954], ["N", 0.3678, 0.892, 0.4331], ["O", 0.4023, 0.8528, 0.9889], ["Ge", 0.7566, 0.0278, 0.8189], ["Ge", 0.9936, 0.3223, 0.8509], ["O", 0.859, 0.9609, 0.784], ["O", 0.1323, 0.8098, 0.673], ["O", 0.9301, 0.2491, 0.807], ["Ge", 0.6949, 0.9865, 0.5706], ["Ti", 0.9076, 0.0932, 0.9166], ["O", 0.2614, 0.5839, 0.9641], ["O", 0.1874, 0.3724, 0.9358], ["O", 0.616, 0.0894, 0.5403], ["O", 0.421, 0.6023, 0.5497], ["N", 0.8166, 0.0392, 0.8697], ["N", 0.8864, 0.3732, 0.4455], ["Ti", 0.0391, 0.4442, 0.6768], ["O", 0.0316, 0.6915, 0.9626], ["O", 0.5167, 0.3589, 0.8139], ["O", 0.8932, 0.1658, 0.5299], ["Ti", 0.692, 0.9372, 0.8984], ["O", 0.5359, 0.5481, 0.8814], ["O", 0.1045, 0.6089, 0.8885], ["O", 0.6854, 0.1546, 0.7964], ["Ti", 0.8985, 0.8632, 0.4952], ["Ge", 0.1673, 0.558, 0.8409], ["O", 0.7213, 0.3691, 0.5372], ["Ti", 0.957, 0.0651, 0.5688], ["N", 0.8902, 0.2903, 0.8943]]}, "structure_after_r2scan": {"lattice_angstrom": [[10.88, 0.0, 0.0], [0.0, 10.88, 0.0], [0.0, 0.0, 32.47]], "sites_fractional": [["Si", 0.024, 0.0277, 0.4174], ["Si", 0.222, 0.2381, 0.4169], ["Si", 0.9858, 0.476, 0.4245], ["Si", 0.2677, 0.7752, 0.42], ["Si", 0.4875, 0.9821, 0.4164], ["Si", 0.7767, 0.277, 0.4229], ["Si", 0.5201, 0.5211, 0.4217], ["Si", 0.7273, 0.7293, 0.4197], ["Si", 0.1158, 0.3756, 0.3738], ["Si", 0.3763, 0.1312, 0.3774], ["Si", 0.1241, 0.8764, 0.3775], ["Si", 0.3731, 0.6252, 0.3796], ["Si", 0.6284, 0.3773, 0.3798], ["Si", 0.8733, 0.1305, 0.3782], ["Si", 0.6258, 0.8703, 0.3746], ["Si", 0.8741, 0.6205, 0.3784], ["Si", 0.9956, 0.2478, 0.3339], ["Si", 0.2516, 0.0014, 0.3358], ["Si", 0.9985, 0.7489, 0.3366], ["Si", 0.2498, 0.5009, 0.3361], ["Si", 0.5027, 0.254, 0.3363], ["Si", 0.7521, 0.0013, 0.3359], ["Si", 0.4969, 0.7456, 0.335], ["Si", 0.7494, 0.4997, 0.3358], ["Si", 0.125, 0.125, 0.2932], ["Si", 0.375, 0.375, 0.2932], ["Si", 0.125, 0.625, 0.2932], ["Si", 0.375, 0.875, 0.2932], ["Si", 0.625, 0.125, 0.2932], ["Si", 0.875, 0.375, 0.2932], ["Si", 0.625, 0.625, 0.2932], ["Si", 0.875, 0.875, 0.2932], ["Si", 0.0, 0.0, 0.2513], ["Si", 0.25, 0.25, 0.2513], ["Si", 0.0, 0.5, 0.2513], ["Si", 0.25, 0.75, 0.2513], ["Si", 0.5, 0.0, 0.2513], ["Si", 0.75, 0.25, 0.2513], ["Si", 0.5, 0.5, 0.2513], ["Si", 0.75, 0.75, 0.2513], ["Si", 0.125, 0.375, 0.2094], ["Si", 0.375, 0.125, 0.2094], ["Si", 0.125, 0.875, 0.2094], ["Si", 0.375, 0.625, 0.2094], ["Si", 0.625, 0.375, 0.2094], ["Si", 0.875, 0.125, 0.2094], ["Si", 0.625, 0.875, 0.2094], ["Si", 0.875, 0.625, 0.2094], ["Si", 0.0, 0.25, 0.1675], ["Si", 0.25, 0.0, 0.1675], ["Si", 0.0, 0.75, 0.1675], ["Si", 0.25, 0.5, 0.1675], ["Si", 0.5, 0.25, 0.1675], ["Si", 0.75, 0.0, 0.1675], ["Si", 0.5, 0.75, 0.1675], ["Si", 0.75, 0.5, 0.1675], ["Si", 0.125, 0.125, 0.1256], ["Si", 0.375, 0.375, 0.1256], ["Si", 0.125, 0.625, 0.1256], ["Si", 0.375, 0.875, 0.1256], ["Si", 0.625, 0.125, 0.1256], ["Si", 0.875, 0.375, 0.1256], ["Si", 0.625, 0.625, 0.1256], ["Si", 0.875, 0.875, 0.1256], ["Si", 0.0062, 0.9985, 0.0828], ["Si", 0.2469, 0.249, 0.0829], ["Si", 0.0001, 0.4967, 0.0805], ["Si", 0.2431, 0.7524, 0.085], ["Si", 0.5062, 0.0002, 0.0849], ["Si", 0.7472, 0.2529, 0.0826], ["Si", 0.5066, 0.4871, 0.0842], ["Si", 0.7518, 0.7498, 0.0841], ["Si", 0.1288, 0.372, 0.0365], ["Si", 0.3782, 0.1208, 0.0452], ["Si", 0.137, 0.8769, 0.0385], ["Si", 0.3937, 0.639, 0.0544], ["Si", 0.6293, 0.38, 0.0362], ["Si", 0.8726, 0.1227, 0.044], ["Si", 0.6393, 0.8862, 0.0427], ["Si", 0.8649, 0.6206, 0.0402], ["Si", 0.98, 0.2525, 0.001], ["Si", 0.3064, 0.9643, 0.0001], ["Si", 0.9876, 0.7587, 0.0051], ["Si", 0.2526, 0.4343, 0.9785], ["Si", 0.478, 0.2627, 0.0026], ["Si", 0.7903, 0.9776, 0.997], ["Si", 0.5067, 0.7557, 0.0096], ["Si", 0.7042, 0.5493, 0.9935], ["O", 0.3233, 0.3791, 0.5367], ["Ti", 0.1464, 0.1775, 0.6271], ["O", 0.138, 0.2479, 0.8647], ["O", 0.5084, 0.7911, 0.4973], ["O", 0.4363, 0.0453, 0.6579], ["O", 0.9477, 0.5753, 0.6958], ["Ti", 0.6057, 0.8232, 0.7141], ["Ge", 0.9119, 0.3429, 0.7646], ["O", 0.324, 0.5055, 0.6193], ["Ge", 0.462, 0.4812, 0.8387], ["N", 0.1954, 0.3113, 0.6693], ["N", 0.3033, 0.4536, 0.8557], ["O", 0.5918, 0.9022, 0.5963], ["O", 0.1653, 0.5912, 0.5407], ["O", 0.0094, 0.1648, 0.9629], ["O", 0.4634, 0.5891, 0.7986], ["O", 0.701, 0.7586, 0.9029], ["N", 0.6211, 0.251, 0.6598], ["O", 0.2914, 0.0408, 0.9581], ["O", 0.9596, 0.4092, 0.5343], ["O", 0.3249, 0.9636, 0.5247], ["O", 0.3903, 0.8237, 0.8327], ["O", 0.9217, 0.3417, 0.6525], ["Ge", 0.8892, 0.5629, 0.8196], ["O", 0.8088, 0.2579, 0.7342], ["O", 0.73, 0.7114, 0.7217], ["Ti", 0.3763, 0.7261, 0.788], ["N", 0.0819, 0.0096, 0.6132], ["Ti", 0.4581, 0.8977, 0.6311], ["Ti", 0.5343, 0.63, 0.5064], ["O", 0.1889, 0.5479, 0.6939], ["O", 0.7811, 0.7899, 0.4612], ["O", 0.9977, 0.7454, 0.5081], ["O", 0.7861, 0.5278, 0.8597], ["O", 0.8263, 0.9283, 0.5426], ["O", 0.5172, 0.1757, 0.9648], ["O", 0.0764, 0.4859, 0.6197], ["Ge", 0.8086, 0.0574, 0.667], ["O", 0.4973, 0.1767, 0.734], ["N", 0.5389, 0.9931, 0.9027], ["Ti", 0.4711, 0.9621, 0.8477], ["Ge", 0.177, 0.2244, 0.7221], ["N", 0.7417, 0.5157, 0.9416], ["Ge", 0.387, 0.3559, 0.4882], ["O", 0.5947, 0.6544, 0.985], ["O", 0.8022, 0.0516, 0.6072], ["O", 0.5051, 0.7879, 0.6708], ["Ti", 0.9631, 0.4055, 0.5905], ["O", 0.2648, 0.3259, 0.4539], ["Ge", 0.2607, 0.326, 0.8887], ["O", 0.0784, 0.9987, 0.5368], ["O", 0.2949, 0.748, 0.7372], ["Ti", 0.1545, 0.7121, 0.7153], ["O", 0.2684, 0.1391, 0.5914], ["Ti", 0.2269, 0.9883, 0.5713], ["N", 0.0818, 0.5658, 0.4481], ["Ge", 0.6967, 0.4886, 0.57], ["N", 0.7123, 0.4612, 0.6885], ["Ti", 0.5414, 0.205, 0.7883], ["N", 0.2451, 0.7438, 0.4721], ["Ge", 0.1217, 0.6489, 0.4924], ["O", 0.1077, 0.1005, 0.6847], ["O", 0.2182, 0.6588, 0.8074], ["O", 0.8843, 0.3627, 0.9838], ["Ti", 0.9908, 0.8431, 0.7979], ["O", 0.0512, 0.9922, 0.9088], ["O", 0.0403, 0.7726, 0.7507], ["O", 0.4562, 0.2127, 0.4879], ["O", 0.0264, 0.2314, 0.5913], ["N", 0.0292, 0.4711, 0.8294], ["Ge", 0.7997, 0.568, 0.72], ["O", 0.3159, 0.8778, 0.604], ["Ti", 0.8448, 0.3142, 0.5061], ["Ge", 0.0579, 0.9527, 0.6643], ["O", 0.2344, 0.8027, 0.9168], ["N", 0.8394, 0.4962, 0.7705], ["O", 0.6213, 0.6307, 0.4355], ["Ti", 0.5717, 0.4211, 0.6592], ["O", 0.6426, 0.924, 0.8354], ["O", 0.5144, 0.8182, 0.7572], ["Ge", 0.5995, 0.1427, 0.4888], ["O", 0.3177, 0.0222, 0.8772], ["O", 0.6748, 0.6102, 0.5352], ["Ti", 0.4183, 0.0984, 0.9236], ["N", 0.7785, 0.0192, 0.9469], ["Ge", 0.5472, 0.125, 0.6864], ["O", 0.0383, 0.3481, 0.7296], ["Ge", 0.6861, 0.6022, 0.8947], ["O", 0.9634, 0.9679, 0.458], ["Ti", 0.7824, 0.2966, 0.6817], ["O", 0.5783, 0.4733, 0.6055], ["O", 0.3881, 0.3787, 0.9887], ["O", 0.9031, 0.9267, 0.6768], ["Ti", 0.2974, 0.5207, 0.5644], ["O", 0.8296, 0.5043, 0.5987], ["O", 0.57, 0.0167, 0.456], ["Ge", 0.3621, 0.8556, 0.4886], ["O", 0.9106, 0.7195, 0.8239], ["Ge", 0.2929, 0.4467, 0.6675], ["O", 0.8891, 0.8651, 0.9946], ["O", 0.1113, 0.8969, 0.8319], ["O", 0.394, 0.2463, 0.897], ["Ge", 0.8493, 0.3947, 0.932], ["N", 0.4751, 0.4864, 0.4707], ["O", 0.1272, 0.1299, 0.4313], ["O", 0.4523, 0.0925, 0.8133], ["Ge", 0.1695, 0.6699, 0.935], ["O", 0.6577, 0.9944, 0.692], ["N", 0.724, 0.2226, 0.4676], ["Ti", 0.1797, 0.9291, 0.8825], ["O", 0.4347, 0.4395, 0.6916], ["N", 0.3702, 0.8927, 0.4327], ["O", 0.4042, 0.8496, 0.9893], ["Ge", 0.7671, 0.0239, 0.8198], ["Ge", 0.9974, 0.3197, 0.8524], ["O", 0.8704, 0.9553, 0.7855], ["O", 0.144, 0.8232, 0.6741], ["O", 0.9372, 0.2485, 0.8075], ["Ge", 0.6982, 0.9898, 0.57], ["Ti", 0.9167, 0.0913, 0.9176], ["O", 0.2653, 0.5828, 0.9689], ["O", 0.1972, 0.3695, 0.9374], ["O", 0.616, 0.0896, 0.5394], ["O", 0.4225, 0.6125, 0.5458], ["N", 0.8258, 0.0376, 0.8707], ["N", 0.8851, 0.3737, 0.444], ["Ti", 0.0402, 0.4486, 0.6755], ["O", 0.0348, 0.6904, 0.9636], ["O", 0.5264, 0.3513, 0.8161], ["O", 0.8926, 0.1702, 0.5286], ["Ti", 0.7003, 0.9341, 0.8992], ["O", 0.5395, 0.547, 0.8815], ["O", 0.1124, 0.5926, 0.8926], ["O", 0.6935, 0.1479, 0.7963], ["Ti", 0.8959, 0.8619, 0.4944], ["Ge", 0.1731, 0.5526, 0.8434], ["O", 0.7117, 0.3598, 0.5381], ["Ti", 0.9627, 0.0699, 0.5668], ["N", 0.8955, 0.2864, 0.8957]]}, "definitions": "The barrier for holes is the channel's valence edge less the insulator's, and that for electrons is the insulator's conduction edge less the channel's. By our own rule, the glass's valence edge passes over one filled level for every 20 anions, which in oxides usually puts it 0.2 to 0.7 eV under the highest, and with nitrogen can put it further. Its conduction edge passes over up to as many empty levels that are spread over fewer than ten atoms.", "notes_on_the_results": {"why_null": "Most of this design's stacks have no gap, so charge can cross their interfaces and pin the line-up. The mean barriers are left null, as are those of each stack with no gap."}, "run_times": ["r²SCAN and HSE06 on the channel's crystal in our DFT code (8 atoms): 26 s on 16 vCPUs (Intel Xeon).", "melt, quench and vibrations of the glass with PET-MAD, 6 runs (113 atoms): 2,530 to 3,246 s each on 4 vCPUs (AMD EPYC).", "r²SCAN relaxation of the glass in our DFT code, 6 runs (113 atoms): 341 to 822 s each on 16 vCPUs (AMD EPYC, Intel Xeon).", "levels of the glass in our DFT code, once with HSE06 and twice with dielectric-dependent PBE0, 6 runs (113 atoms): 403 to 1,390 s each on 16 vCPUs (AMD EPYC, Intel Xeon).", "melt and quench of the insulator on the channel with PET-MAD, 10 runs (227 atoms): 1,005 to 5,344 s each on 16 vCPUs (AMD EPYC).", "r²SCAN relaxation of the stack in our DFT code, 10 runs (227 atoms): 140 to 290 s each on 16 vCPUs (AMD EPYC, Intel Xeon)."]}